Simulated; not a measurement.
{"formula": "Sr3GeAs4", "space_group": "Pnma", "property": "effective masses", "method": {"name": "r²SCAN+rVV10 without spin–orbit coupling or phonons, as the bare bands' conductivity masses, averaged over each edge's carriers at 300 K", "program": "The DFT code and BoltzTraP2 26.3.1", "known_error": "In our tests against HSE06 with spin–orbit coupling, r²SCAN's mean masses were 8% off for the electrons of 12 semiconductors and 13% off for the holes of nine, which were mostly too light."}, "notes": ["A carrier's mass is the harmonic mean over directions.", "The distance to the next band is the least at one k-point, among the states within 0.1 eV of the edge.", "Coordinates of k are in the reciprocal axes of the conventional cell."], "caution": "The crystal's structure or ground state is in some doubt; see the notes after the results.", "values": {"electron_mass_mₑ": 0.42, "electron_masses_by_direction_mₑ": {"along b": 0.15, "along a": 4.2, "along c": 4.2}, "electron_density_of_states_mass_mₑ": 2.0, "effective_density_of_conduction_states_at_300_K_per_cm3": 7.2e+19, "conduction_bottom_at": "Γ", "distance_to_the_next_conduction_band_eV": 0.0, "hole_mass_mₑ": 0.34, "hole_masses_by_direction_mₑ": {"along b": 0.14, "along c": 0.73, "along a": 1.8}, "hole_density_of_states_mass_mₑ": 0.81, "effective_density_of_valence_states_at_300_K_per_cm3": 1.8e+19, "valence_top_at": "near k = (0.4, 0, 0)", "distance_to_the_next_valence_band_eV": 0.0}, "structure": {"cell": {"a": 8.367, "b": 10.626, "c": 9.781}, "sites": [["Sr", "4c", 0.1572, 0.25, 0.0889], ["Sr", "8d", 0.0402, 0.5516, 0.3124], ["Ge", "4c", 0.2675, 0.25, 0.5481], ["As", "4c", 0.0343, 0.25, 0.4007], ["As", "4c", 0.1989, 0.25, 0.7827], ["As", "8d", 0.1348, 0.5418, 0.9633]], "relaxed_in": "r²SCAN+rVV10", "starting_structure": "a calculated one from the Alexandria database"}, "ground_state": {"method": "r²SCAN+rVV10", "program": "dft", "energy_above_hull_meV_per_atom": 66, "magnetic_order": "none"}, "notes_on_the_results": {"notes": ["The remaining notes are on the crystal's structure and ground state.", "At its size, the gap in r²SCAN+rVV10 is typically 20 to 40% too narrow, by our tests, and can be under half the real one."]}, "run_times": {"this_property": ["r²SCAN+rVV10 single point with band energies, 7 runs (32 atoms, 36 k-points): from 34 s (bands at 2 k-points) to 6.6 min (bands at 320 k-points) on 16 vCPUs, summing to 16 min.", "BoltzTraP2, band interpolation and Boltzmann transport (32 atoms, 9 bands, 615 irreducible k-points): 8 s on 4 vCPUs (AMD EPYC).", "Together these used 4.4 vCPU-hours."]}}